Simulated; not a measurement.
{"formula": "Y2Ni3CuSi4", "space_group": "P-4m2", "property": "electric field gradients and quadrupole couplings", "method": {"name": "r²SCAN", "program": "our DFT code", "known_error": "In our tests on 74 crystals, 83 quadrupole couplings of various elements lay typically 10% from the measured ones, and within 25% four times in five, though small ones can be far off."}, "notes": ["The gradients are for atoms at rest. Vzz is the tensor's principal value of largest size. A coupling is the size of eQVzz/h, for the isotope's tabulated quadrupole moment Q (Stone, IAEA, INDC(NDS)-0833, 2021). A site's number counts its element's sites in the structure's order."], "caution": "Some of these results are doubtful; see the notes after them.", "structure": {"cell": {"a": 3.951, "c": 9.516}, "sites": [["Y", "2g", 0, 0.5, 0.2517], ["Ni", "1a", 0, 0, 0], ["Ni", "2g", 0, 0.5, 0.6231], ["Cu", "1b", 0.5, 0.5, 0], ["Si", "1c", 0.5, 0.5, 0.5], ["Si", "1d", 0, 0, 0.5], ["Si", "2g", 0, 0.5, 0.8655]], "relaxed_in": "r²SCAN", "starting_structure": "a calculated one from the Alexandria database"}, "values": {"sites": {"Y": {"Vzz_1e21_V_per_m2": 3.18, "asymmetry": 0.25}, "Ni1": {"Vzz_1e21_V_per_m2": -1.15, "asymmetry": 0.0, "isotope": "61Ni", "quadrupole_coupling_size_MHz": 4.52, "highest_NQR_line_MHz": 2.26}, "Ni2": {"Vzz_1e21_V_per_m2": 0.05, "asymmetry": 0.13, "isotope": "61Ni", "quadrupole_coupling_size_MHz": 0.197, "highest_NQR_line_MHz": 0.099}, "Cu": {"Vzz_1e21_V_per_m2": -0.16, "asymmetry": 0.0, "Vzz_axis": "along c", "isotope": "63Cu", "quadrupole_coupling_size_MHz": 0.87, "highest_NQR_line_MHz": 0.435}, "Si1": {"Vzz_1e21_V_per_m2": -3.06, "asymmetry": 0.0}, "Si2": {"Vzz_1e21_V_per_m2": -3.1, "asymmetry": 0.0}, "Si3": {"Vzz_1e21_V_per_m2": -0.65, "asymmetry": 0.2}}}, "ground_state": {"method": "r²SCAN", "program": "our DFT code", "energy_above_hull_meV_per_atom": 3, "magnetic_order": "none"}, "notes_on_the_results": {"notes": ["By Löwdin's projections, Cu's d orbitals hold 9.66 electrons, and dxy + dx²−y² − (dxz + dyz)/2 − dz² is +0.02, with z along the axis of Vzz. These counts move charge from anions to cations, so they compare only between sites with like neighbours, and to about 0.03 electron. A positive imbalance makes Vzz more positive, but uneven p orbitals, which aren't counted, often outweigh it.", "The gradient at Ni1 and Ni2 is less sure than the known error says. In our repeats of gradients over 0.3 × 10²¹ V/m² that passed our other checks, our DFT code's and VASP's sizes differed by over a quarter at 17 of 48 sites of Ni and 12 of 44 of Ir, against 4% of all others.", "At Y, Ni1, Ni2, Si1, Si2 and Si3, a coarser mesh of k-points may change the gradient by up to a quarter, or by 0.04 × 10²¹ V/m² where it is small."]}, "run_times": {"this_property": ["Our DFT code, r²SCAN single point with electric field gradients (10 atoms, 2,700 k-points): 30 s on 16 vCPUs (AMD EPYC).", "Our DFT code, r²SCAN single point with electric field gradients (10 atoms, 1,280 k-points): 52 s on 4 vCPUs (AMD EPYC).", "Our DFT code, r²SCAN single point (10 atoms, 588 k-points): 47 s on 4 vCPUs (AMD EPYC).", "Together these used 15 vCPU-minutes."]}}